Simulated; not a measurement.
{"formula": "LiTlS2", "space_group": "Pna2_1", "property": "orbital make-up of the electronic states", "method": {"name": "r²SCAN, with Löwdin's projections of the states", "program": "our DFT code", "known_error": "In our tests on 61 crystals, our DFT code and VASP agreed within 0.05 eV on a centre and 1 point on a share nine times in ten, but another choice of orbitals often changes a share by 10 to 60% of itself, and typically moves a centre by 0.1 eV, or by 0.3 for an early metal's d and 0.7 for a metal's p."}, "notes": ["Our DFT code projects the states on free atoms' orbitals, made orthogonal by Löwdin's method, and our own script averages over energy, so counts and shares are approximate.", "A shell's centre is the mean energy of the middle 80% of its filled states, over all its element's atoms, and its marks are the means around their 10% and 90% points. Its count includes its share of the bonds, so a formally empty shell has one too.", "Energies are from the valence-band top, and states are counted down to −17 eV. A shell may have gaps between its marks, so its centre is a mean and needn't be a level. Weight in a distant band can pull a mark far out, and the centre too.", "The shares of the highest filled and the lowest empty state are means over any states that are degenerate with them. Those within 0.3 eV can differ, since a flatter band nearby can outweigh that state.", "The rest of the states lies in shells that aren't named, such as most elements' outer s, or in no orbital, as between the atoms. Most metals' empty p shells aren't projected on, so their neighbours' counts and shares take in part of that weight.", "These states are calculated without spin–orbit coupling, which would split Tl 6p.", "The remaining notes are on the crystal's structure and ground state.", "The gap in r²SCAN is typically 20 to 30% too narrow, by our tests."], "structure": {"cell": {"a": 7.056, "b": 8.145, "c": 6.635}, "sites": [["Li", "4a", 0.0855, 0.1242, 0], ["Tl", "4a", 0.0834, 0.6249, 0.0015], ["S", "4a", 0.0789, 0.1177, 0.3683], ["S", "4a", 0.0865, 0.6336, 0.3862]], "relaxed_in": "r²SCAN", "starting_structure": "a calculated one from the Alexandria database"}, "values": {"filled_shells": {"Tl 6s": {"electrons_per_atom": 1.1, "centre_eV": -5.99, "lower_mark_eV": -11.9, "upper_mark_eV": -4.5}, "Tl 6p": {"electrons_per_atom": 1.4, "centre_eV": null, "lower_mark_eV": null, "upper_mark_eV": -1.2}, "S 3p": {"electrons_per_atom": 4.8, "centre_eV": -1.48, "lower_mark_eV": -4.1, "upper_mark_eV": -0.5}}, "shares_within_0.3_eV_of_the_valence_band_top_percent": {"S 3p": 96, "Tl 6p": 1, "the rest": 3}, "shares_within_0.3_eV_of_the_conduction_band_bottom_percent": {"S 3p": 45, "Tl 6s": 27, "Tl 6p": 1, "the rest": 28}, "shares_of_the_highest_filled_state_percent": {"S 3p": 96, "Tl 6p": 1, "the rest": 3}, "shares_of_the_lowest_empty_state_percent": {"S 3p": 39, "Tl 6s": 26, "the rest": 35}}, "ground_state": {"method": "r²SCAN", "program": "our DFT code", "energy_above_hull_meV_per_atom": 0, "magnetic_order": "none"}, "notes_on_the_results": {"notes": ["Part of Tl 6p lies far down, among the s bands, which pull its lower mark down to −12.4 eV, and can pull its centre too, which comes out at −4.67 eV, so neither is given as a value."]}, "run_times": {"this_property": ["Our DFT code, r²SCAN single point with density of states (16 atoms, 48 k-points, 504-point k-mesh for the density of states): 41 s on 16 vCPUs (Intel Xeon)."]}}